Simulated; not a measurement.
{"formula": "Ag2TeSe3", "space_group": "Cc", "property": "electronic permittivity and Born charges", "method": {"name": "HSE06 perturbation theory, with the ions held, on the structure from r²SCAN+rVV10", "program": "dft", "known_error": "In our tests of HSE06 on 19 crystals without moments, the electronic permittivity was typically 2% from the measured one, and at worst 35% too low."}, "notes": ["HSE06, or a U, can also open a gap in a crystal that is really a metal, and an insulator's response then doesn't apply to it.", "The structure's stability wasn't tested in HSE06.", "The remaining notes are on the crystal's structure and ground state.", "The ground state's two gaps alone don't show whether spin–orbit coupling has inverted the bands.", "r²SCAN+rVV10 puts Cu's and Ag's filled d levels too high, so such a compound's gap is typically 0.6 to 1.1 eV too narrow, and can close."], "caution": "Some of these results are doubtful; see the notes after them.", "values": {"electronic_permittivity": null, "refractive_index": null, "principal_refractive_indices": null, "birefringence": null, "reflectance_below_the_gap": null, "electronic_polarisability_Å3_per_formula_unit": null, "electronic_permittivity_tensor": null, "born_charges_e": null}, "structure": {"cell": {"a": 6.919, "b": 12.022, "c": 7.983, "beta": 124.62}, "sites": [["Ag", "4a", 0, 0.003, 0], ["Ag", "4a", -0.0092, 0.3349, 0.5084], ["Te", "4a", 0.0079, 0.33, 0.014], ["Se", "4a", 0.4813, 0.3443, 0.2291], ["Se", "4a", 0.4883, -0.0056, 0.2264], ["Se", "4a", 0.4897, 0.3229, 0.7483]], "relaxed_in": "r²SCAN+rVV10", "starting_structure": "a calculated one from the Alexandria database"}, "ground_state": {"method": "r²SCAN+rVV10", "program": "dft", "energy_above_hull_meV_per_atom": 4, "magnetic_order": "none"}, "notes_on_the_results": {"notes": ["The numbers that follow are only as calculated, and are too unsure to count as results. The response to a field didn't converge with the k-points of our usual mesh, and no finer one was run.", "Electronic permittivity ε∞, with the ions held: 26.50 along b, and from 20.72 to 24.04 in the plane of a and c, with a mean of 23.75. Well below the gap and above the vibrations, the mean gives a refractive index of 4.874, and the birefringence is 0.596.", "Born charges in e, as means over directions: Ag1 +1.89 (principal values +0.97, +2.04 and +2.66), Ag2 +1.76 (principal values +1.43, +1.75 and +2.10), Te +6.52 (principal values +3.33, +7.32 and +8.92), Se1 −3.76 (principal values −5.64, −4.10 and −1.53), Se2 −3.82 (principal values −7.58, −2.17 and −1.72), Se3 −2.59 (principal values −4.62, −2.04 and −1.12).", "The crystal has no gap in r²SCAN+rVV10, and a separate run found one of 0.18 eV in HSE06. Band gap in HSE06, with spin–orbit coupling: 0.06 eV, against 0.18 eV without it.", "Where the gap without exact exchange is narrow or closed, as it is here, HSE06's electronic permittivity can be far off.", "The remaining notes are on the crystal's structure and ground state.", "The crystal's relaxation moved far from the starting structure."]}, "run_times": {"this_property": ["HSE06 single point (12 atoms, 36 k-points): 71 s on 16 vCPUs (Intel Xeon).", "HSE06 DFPT permittivity and Born charges with their ground state (12 atoms, 36 k-points): 26 min on 32 vCPUs (Intel Xeon).", "Together these used 14 vCPU-hours."]}}